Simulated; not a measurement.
{"step": "CCCC(CF)O* → CCCC(C)O* + F*", "face": "η₂-CuAl(001)", "about": "Part of a network of reactions for the thermal atomic layer deposition of CuAl on itself. The slab was cut from the crystal at rev-vdW-DF2's lattice (a = 12.064, b = 4.085, c = 6.914 Å), and is 11.3 Å thick, with its lowest 70% of atoms held and Al and Cu outermost. That cell is monoclinic, with β = 124.9°. In rev-vdW-DF2 it had the lowest surface energy of 43 endings of 6 low-index faces that aren't polar, each in its smallest cell, at chemical potentials midway between those of the film's equilibria with its two neighbouring solids. In rev-vdW-DF2's tests of this slab with Cl, CO and an adatom, a finer k-mesh than the energies' moved an energy of adsorption by up to 0.02 eV (1.6%), a wider cell (where the site was the same) by 0.01 eV (1.1%), and more held layers by 0.05 eV (3.6%), where the percentages are of those energies' mean size. The film is taken to be this form of the crystal, though it may grow in another, or be amorphous.", "method": "Plane-wave PAW DFT in our DFT code. rev-vdW-DF2 made the structures and vibrations, from starts that learned potentials proposed, and r²SCAN+rVV10, optB88-vdW and RPBE are single points on those structures. optB88-vdW is close kin to rev-vdW-DF2, so their agreement shows little, and RPBE has no dispersion, so it binds large fragments too weakly. A star marks what is adsorbed. Each fragment is alone in its cell on a clean face, where a film that grows is crowded and rough. Energies are electronic, with no zero-point energy unless they say so. The slab is Al60Cu55, with its lowest 80 atoms held, in a cell of 1.23 nm² by 27.5 Å, with a dipole correction. Its k-mesh is 2×2 shifted for structures and 3×3 shifted for energies, which are extrapolated from a Gaussian smearing of 0.2 eV. Each energy had a search for lower electronic states. rev-vdW-DF2's also tested for a magnet, and the other methods have spin only where it found one. Wavenumbers are with the slab held still, so by the reduced mass the stretch of a bond to one of its atoms is too low, by up to about half where that atom is much the lighter. Reactants and products are each at their lowest found, and apart, from runs that aren't among those timed here. Atoms count as bonded within 1.22 times the sum of their covalent radii plus 0.1 Å, and hollows of different stacking aren't told apart.", "search": "The learned potential PET-MAD began 18 scans and 40 guesses with the bonds half made, and refined the lowest, which it also tried at 24 other places. Another learned potential climbed from 32 copies of the lowest tops. DFT tried 4 of the lowest paths, and a lower one may exist. Moves between sites and conformers are taken to be faster than the step. One calculator jumped between all these structures, which is the likely cause of any warning on its trajectory's energy.", "known_errors": ["Against 15 barriers of small molecules on Ru, Rh, Ir and NiAl, derived from measurements (three are those of functionals that match molecular beams, one of them RPBE), the mean absolute error was 0.41 eV (46% of the mean size) in rev-vdW-DF2, 0.50 (55%) in r²SCAN+rVV10, 0.35 (39%) in optB88-vdW and 0.16 (18%) in RPBE. On average rev-vdW-DF2 put the 7 from the gas 0.56 eV (77%) too low, the 5 splittings on the surface 0.29 eV (31%) too low and the 3 recombinations 0.28 eV (22%) too high. In rev-vdW-DF2, 29 differences between them of over 0.2 eV (0.87 on average) were 58% off, and 86% had the right sign. So rev-vdW-DF2 missed our pass mark (0.2 eV and 25%, with differences under 50% off and 85% right in sign). RPBE met it. Trends between faces are barely tested. No measured case had a halogen, a precursor or a large ligand, or was on Mo or a silicide.", "A random 162 steps were searched again on PET-MAD alone, about three times as hard and from another seed. In rev-vdW-DF2 its top was over 0.1 eV lower (about 14% of a typical barrier) in 24, and that much higher in 11. Only 10 of the lower ones were converged saddles that lead to the products, and those were at most 0.5 eV lower.", "As a test of the program alone, VASP made r²SCAN+rVV10 single points on the same structures for 1099 steps of smaller fragments without spin. Its barriers differed from our DFT code's by a mean 0.004 eV (0.6% of their mean size), and by at most 0.03."], "outcome": "The top is a saddle that was converged on DFT's forces, with a negative curvature along its mode. DFT relaxations from its two sides gave the structures before and after it. Those could stop at 0.05 eV/Å, so either may be a shelf and no true minimum.", "top_above_the_reactants_eV": {"rev-vdW-DF2": 0.39, "r²SCAN+rVV10": 0.13, "optB88-vdW": 0.44, "RPBE": 0.43, "range": "0.31 eV, 89% of their mean size (0.31 eV without RPBE)"}, "reaction_energy_eV": {"rev-vdW-DF2": -2.14, "r²SCAN+rVV10": -2.3, "optB88-vdW": -2.15, "RPBE": -2.06, "range": "0.24 eV, 11% of their mean size (0.16 eV without RPBE)", "signs": "agree"}, "rates": {"about": "By transition-state theory, at kT/h over the highest in free energy of the top and the two sides, with no tunnelling, diffusion or count of equivalent paths. Where two fragments meet, a constant is per site, and is to be multiplied by both coverages. The adsorbate's atoms vibrate harmonically on a rigid slab, with imaginary modes and those under 50 cm⁻¹ raised to that, which understates the entropy of what is loosely bound.", "°C": [200, 300, 400], "forward": {"rev-vdW-DF2_zero_point_change_to_the_top_eV": -0.06, "rev-vdW-DF2_prefactor_over_the_top_at_300_°C_per_s": "1.3e+13", "log10_rate_constant_per_s": {"rev-vdW-DF2": [9.5, 10.2, 10.7], "r²SCAN+rVV10": [12.3, 12.5, 12.7], "optB88-vdW": [8.9, 9.7, 10.3], "RPBE": [9.1, 9.9, 10.4], "range": [3.4, 2.8, 2.4], "range_without_RPBE": [3.4, 2.8, 2.4]}}, "backward": {"rev-vdW-DF2_zero_point_change_to_the_top_eV": -0.04, "rev-vdW-DF2_prefactor_over_the_top_at_300_°C_per_s": "7.1e+12", "log10_rate_constant_per_s": {"rev-vdW-DF2": [-13.8, -9.1, -5.8], "r²SCAN+rVV10": [-12.6, -8.1, -5.0], "optB88-vdW": [-14.4, -9.6, -6.3], "RPBE": [-13.3, -8.7, -5.5], "range": [1.8, 1.5, 1.3], "range_without_RPBE": [1.8, 1.5, 1.3]}}}, "in_rev-vdW-DF2": {"apart": {"CCCC(CF)O*": "C to 2 Al; C to 1 Al (×2); O to 1 Al; C to 1 Al and 1 Cu", "CCCC(C)O*": "C to 2 Al; C to 1 Al (×3); C to 1 Al and 2 Cu; O to 1 Al", "F*": "F to 1 Al"}, "along_the_path": {"before": {"eV_against_the_top_on_the_structures_mesh": -0.06, "parting_C6–F7_Å": 1.59, "bonded": "C to 2 Al and 2 Cu; C to 1 Al and 1 Cu; O to 1 Al; C to 1 Al; F to 1 Al"}, "top": {"eV_against_the_top_on_the_structures_mesh": 0.0, "parting_C6–F7_Å": 1.94, "bonded": "C to 2 Al and 2 Cu; C to 1 Al and 1 Cu; O to 1 Al; C to 1 Al; F to 1 Al"}, "after": {"eV_against_the_top_on_the_structures_mesh": -1.98, "parting_C6–F7_Å": 3.14, "bonded": "C to 2 Al and 1 Cu (×2); C to 1 Al and 1 Cu; C to 1 Cu; C to 1 Al; O to 1 Al; F to 2 Al"}}, "at_the_top": {"bonds_to_the_slab_Å": {"C1–Al(s)": [1.95, 2.09], "C1–Cu(s)": [2.1, 2.25], "C2–Cu(s)": [2.35], "C2–Al(s)": [2.41], "O5–Al(s)": [1.82], "C6–Al(s)": [1.97], "F7–Al(s)": [1.78]}, "own_bonds_Å": {"C1–C2": 1.37, "C2–C3": 1.27, "C3–C4": 1.42, "C4–O5": 1.36, "C4–C6": 1.37}, "bader_charge_e": -3.65, "bader_charges_e": {"C1": -1.3, "C2": -0.42, "C3": 0.03, "C4": 0.62, "O5": -1.26, "C6": -0.55, "F7": -0.79}, "work_function_eV": {"clean": 4.09, "with_it": 4.9}, "d_band_centre_of_the_bonded_atoms_when_clean_eV": -3.45, "largest_move_of_a_slab_atom_Å": 0.55, "wavenumbers_cm-1": "199i 115 135 157 206 256 301 333 376 411 419 459 479 555 579 629 878 1105 1273 1416 1855", "structure_Å": "C1 0.00 0.00 0.99; C2 0.99 -0.06 1.93; C3 2.09 0.02 2.57; C4 3.30 0.65 2.19; O5 4.42 -0.09 1.97; C6 3.42 1.94 1.75; F7 1.58 2.57 1.75; Al(s) -0.82 -1.42 -0.06; Cu(s) -1.56 1.07 0.08; Cu(s) 1.73 -0.91 -0.14; Al(s) 0.98 1.71 0.30; Al(s) 4.38 -0.70 0.25; Al(s) 4.13 2.90 0.18"}}, "notes_on_the_results": {"doubts": ["CCCC(CF)O* moves an atom of the slab by 1.28 Å, so it doesn't simply lie on the face as that was cut.", "CCCC(C)O* moves an atom of the slab by 0.96 Å, so it doesn't simply lie on the face as that was cut."]}, "run_times": ["a search for a fragment's poses with the learned potential PET-MAD (122 atoms): 820 s on 16 vCPUs (Intel Xeon).", "a search for a step's saddles with the learned potential PET-MAD (122 atoms): 2,217 s on 16 vCPUs (Intel Xeon).", "rev-vdW-DF2 search for a saddle and its ends in our DFT code, with the learned potential PET-MAD choosing the steps, 2 runs (122 atoms): 1,109 to 1,302 s each on 16 vCPUs (AMD EPYC, Intel Xeon).", "rev-vdW-DF2 relaxation of a slab in our DFT code (115 atoms): 109 s on 16 vCPUs (Intel Xeon).", "rev-vdW-DF2 single point on a slab in our DFT code, with a search for lower electronic states, 3 runs (115 to 122 atoms): 61 to 845 s each on 16 vCPUs (Intel Xeon).", "r²SCAN+rVV10 single point on a slab in our DFT code, with a search for lower electronic states, 2 runs (115 to 122 atoms): 171 to 228 s each on 16 vCPUs (AMD EPYC).", "optB88-vdW single point on a slab in our DFT code, with a search for lower electronic states, 2 runs (115 to 122 atoms): 90 to 266 s each on 16 vCPUs (Intel Xeon).", "RPBE single point on a slab in our DFT code, with a search for lower electronic states, 2 runs (115 to 122 atoms): 43 to 44 s each on 16 vCPUs (AMD EPYC).", "searches for saddles and their ends with a learned potential, and not DFT (122 atoms): 26 s on one shared H100.", "rev-vdW-DF2 force constants of an adsorbate by finite differences in our DFT code, 2 runs (122 atoms): 445 to 660 s each on 16 vCPUs (AMD EPYC)."]}